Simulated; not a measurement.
{"formula": "CsNaRuCl6", "space_group": "C2", "property": "band gap", "method": {"name": "HSE06, without phonons or spin–orbit coupling", "program": "dft", "known_error": "In our one test on a magnet of a 4d or 5d metal HSE06's gap was about 2 eV wider than the measured one, and in 44 magnetic insulators of 3d metals it missed by 0.7 eV on average."}, "notes": ["Whether the gap is direct is judged in the zone of the magnetic cell, which is twice as large as the crystal's primitive cell and folds its bands.", "The remaining notes are on the crystal's structure and ground state.", "r²SCAN+rVV10 can choose the wrong magnetic order, or give one to a crystal that really has none."], "caution": "The crystal's structure or ground state is in some doubt; see the notes after the results.", "structure": {"cell": {"a": 6.935, "b": 11.113, "c": 7.461, "beta": 92.14}, "sites": [["Cs", "2a", 0, 0, 0], ["Na", "2b", 0, 0.6847, 0.5], ["Ru", "2b", 0, 0.3326, 0.5], ["Cl", "4c", 0.1499, 0.4833, 0.6718], ["Cl", "4c", 0.1609, 0.1884, 0.6758], ["Cl", "4c", 0.2458, 0.8269, 0.7007]], "relaxed_in": "r²SCAN+rVV10", "starting_structure": "a calculated one from the Alexandria database"}, "values": {"band_gap_eV": 1.89, "gap_type": "direct", "least_direct_gap_eV": 1.89}, "ground_state": {"method": "r²SCAN+rVV10", "program": "dft", "energy_above_hull_meV_per_atom": 82, "band_gap_eV": 0.51, "magnetic_order": "antiferromagnetic"}, "notes_on_the_results": {"notes": ["The remaining notes are on the crystal's structure and ground state.", "The crystal's relaxation began in space group P312 with 9 atoms in the primitive cell, and didn't keep that symmetry.", "The ground state leaves out spin–orbit coupling, which is strong on Ru, and can change or remove the moments, and with them the order and any gap."]}, "run_times": {"this_property": ["HSE06 single point with band energies (18 atoms, 12 k-points, bands at 6 k-points, spin-polarised): 88 s on 16 vCPUs (Intel Xeon)."]}}